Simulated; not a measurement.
{"formula": "Mn3RhAs4", "space_group": "P2/m", "property": "magnetic ground state among collinear orders", "method": {"name": "r²SCAN", "program": "dft", "known_error": "On metals of V to Ni other than oxides and halides in our tests, it told rightly whether a magnet has a net moment or is an antiferromagnet in 82 of 96, made strong magnets' net moments 14% too large on average, and gave moments to 13 of 22 that have no magnetic order. Its competing phases and elements may have used one too. Put on one zero, their energies agreed within 0.13 meV per atom in nine of ten, but about one magnetic run in fifty ended in another state."}, "notes": ["The moments are spins alone, and a site's is that within a sphere whose radius is about 0.4 of its atom's shortest bond.", "A label such as Mn2 counts that element's sites, in the structure's order.", "The polarisation is averaged over about 0.1 eV.", "Moments that are too large can reverse the polarisation's sign, as they do in iron.", "In our tests r²SCAN made most magnetic metals' net moments too large, a few by over half. A weak moment can be several times too large, and even a large one may not be real.", "r²SCAN's large moments on Mn made several metals' volumes over 5% too large in our tests."], "caution": "Some of these results are doubtful; see the notes after them.", "values": {"magnetic_order": "ferromagnetic", "kind_of_order_is_decided_in_this_method": true, "net_moment_μB_per_formula_unit": 11.74, "magnetisation_T": 0.99, "site_moments_μB": {"Mn2": 3.68, "Mn1": 3.87, "Mn3": 3.9, "Rh": 0.34, "As1": -0.11, "As2": -0.12}, "spin_polarisation_at_fermi_level_percent": 43, "list_of_orders": [{"order": "parallel spins", "energy_meV_per_magnetic_atom": 0}, {"order": "spins opposed in half of the Mn1–Mn2 pairs at 2.81 Å, none of the Mn1–Mn3 pairs at 3.76 Å and none of the Mn2–Mn2 pairs at 6.49 Å", "energy_meV_per_magnetic_atom": 30}, {"order": "spins opposed in all of the Mn1–Mn2 pairs at 2.81 Å, all of the Mn1–Mn3 pairs at 3.76 Å and none of the Mn2–Mn2 pairs at 6.49 Å", "energy_meV_per_magnetic_atom": 33}]}, "structure": {"cell": {"a": 5.609, "b": 3.793, "c": 6.5, "beta": 90.16}, "sites": [["Mn", "1a", 0, 0, 0], ["Mn", "1d", 0.5, 0, 0], ["Mn", "1f", 0, 0.5, 0.5], ["Rh", "1h", 0.5, 0.5, 0.5], ["As", "2m", 0.2648, 0, 0.3374], ["As", "2n", 0.257, 0.5, 0.8333]], "relaxed_in": "r²SCAN", "starting_structure": "a calculated one from the Open Quantum Materials Database"}, "ground_state": {"method": "r²SCAN", "program": "dft", "energy_above_hull_meV_per_atom": 47}, "notes_on_the_results": {"notes": ["By their coarse meshes of k-points, the list's energies can be several meV off.", "The crystal's relaxation moved far from the starting structure.", "The crystal's relaxation began in space group Pm with 8 atoms in the primitive cell, and ended within 0.03 Å of the higher symmetry of space group P2/m.", "This is the lowest state found from 22 collinear starts. The list's distances and energies, per Mn, are from rougher runs with fewer k-points, on the structure relaxed from parallel spins. With the two compared states relaxed and with the full k-points, the best other state lies 15.9 meV per Mn higher. The list leaves out further states, from +33 up.", "The best other state, which lay at +30 meV per Mn in the rougher runs, has relaxed into a structure that differs from the ground state's by a strain of up to 1.3% and shifts of up to 0.11 Å. A start with parallel spins that is relaxed from there reaches no clearly lower form."]}}